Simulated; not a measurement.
{"formula": "Sc6PN2S3", "space_group": "C2/m", "property": "orbital make-up of the electronic states", "method": {"name": "r²SCAN, with Löwdin's projections of the states", "program": "our DFT code", "known_error": "In our tests on 61 crystals, our DFT code and VASP agreed within 0.05 eV on a centre and 1 point on a share nine times in ten, but another choice of orbitals often changes a share by 10 to 60% of itself, and typically moves a centre by 0.1 eV, or by 0.3 for an early metal's d and 0.7 for a metal's p."}, "notes": ["Our DFT code projects the states on free atoms' orbitals, made orthogonal by Löwdin's method, and our own script averages over energy, so counts and shares are approximate.", "A shell's centre is the mean energy of the middle 80% of its filled states, over all its element's atoms, and its marks are the means around their 10% and 90% points. Its count includes its share of the bonds, so a formally empty shell has one too.", "What a shell has below the lowest energy that is counted, as in the 2s bands of N, O and F, is left out, so its count can be short.", "Energies are from the Fermi level, and states are counted down to −12 eV. A shell may have gaps between its marks, so its centre is a mean and needn't be a level. Weight in a distant band can pull a mark far out, and the centre too.", "Densities of states are of both spins, and are converged to about 5%, except beside narrow peaks and in dips. Those at the Fermi level are averaged over about 0.1 eV, so beside a steep edge they take in its tail.", "The rest of the states lies in shells that aren't named, such as most elements' outer s, or in no orbital, as between the atoms. Most metals' empty p shells aren't projected on, so their neighbours' counts and shares take in part of that weight.", "The d shell of Sc is wide enough to take in part of the neighbours' states, so its weight in the filled states and at the Fermi level can be too high."], "structure": {"cell": {"a": 15.539, "b": 3.493, "c": 7.179, "beta": 104.7}, "sites": [["Sc", "4i", 0.1704, 0, 0.1244], ["Sc", "4i", 0.1798, 0, 0.5614], ["Sc", "4i", 0.4804, 0, 0.7406], ["P", "2a", 0, 0, 0], ["N", "4i", 0.3288, 0, 0.6603], ["S", "2c", 0, 0, 0.5], ["S", "4i", 0.3367, 0, 0.1693]], "relaxed_in": "r²SCAN", "starting_structure": "a calculated one from the Alexandria database"}, "values": {"filled_shells": {"Sc 3d": {"electrons_per_atom": 1.7, "centre_eV": -3.44, "lower_mark_eV": -6.1, "upper_mark_eV": -0.3}, "P 3p": {"electrons_per_atom": 4.0, "centre_eV": -3.55, "lower_mark_eV": -5.6, "upper_mark_eV": -2.4}, "N 2p": {"electrons_per_atom": 4.3, "centre_eV": -4.2, "lower_mark_eV": -5.4, "upper_mark_eV": -3.5}, "S 3p": {"electrons_per_atom": 4.8, "centre_eV": -4.95, "lower_mark_eV": -6.4, "upper_mark_eV": -3.3}}, "states_at_the_fermi_level_per_eV_per_atom": 0.28, "mean_states_per_eV_per_atom_in_ranges_from_the_fermi_level": {"−1.5 to 0 eV": 0.17, "−0.3 to 0 eV": 0.35, "0 to 0.3 eV": 0.27, "0 to 1.5 eV": 0.47}, "shares_at_the_fermi_level_percent": {"Sc 3d": 86, "S 3p": 5, "N 2p": 2, "P 3p": 2, "the rest": 5}, "states_at_the_fermi_level_per_eV_per_atom_of_its_element": {"Sc 3d": 0.49, "P 3p": 0.069, "N 2p": 0.035, "S 3p": 0.055}}, "ground_state": {"method": "r²SCAN", "program": "our DFT code", "energy_above_hull_meV_per_atom": 88, "magnetic_order": "none"}, "notes_on_the_results": {"notes": ["Within 1.5 eV of the Fermi level the density of states, per eV and atom and averaged over about 0.1 eV, is highest (0.77) at the upper end of that range. Within 1.5 eV of the Fermi level it is lowest (0.009) at the lower end of that range."]}, "run_times": {"this_property": ["Our DFT code, r²SCAN single point with density of states (12 atoms, 500 k-points, 3,610-point k-mesh for the density of states): 68 s on 16 vCPUs (AMD EPYC)."]}}